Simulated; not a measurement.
{"formula": "LaPdAsO", "space_group": "P4/nmm", "property": "surface energy and work function", "of": {"face": "(1 0 2)", "termination": "PdO, with As at 0.56 Å beneath it as cut"}, "method": {"name": "r²SCAN on a slab", "program": "dft", "known_error": "In our r²SCAN tests, work functions were 0.2 eV too low on average and up to 0.7 (37 faces of 16 crystals), and five elements' mean surface energies within 21% of measurement; compounds' are untested."}, "notes": ["The surface stress is rough: in our test on one face of a metal, it went from 0.8 to 1.9 N/m with the mesh and the thickness.", "The cut breaks 7.9 La–As (3.46 Å), 4.0 La–O (2.41 Å), 4.0 Pd–As (2.49 Å) and 4.0 Pd–Pd (3.00 Å) bonds per nm², for the two new faces together.", "The slab is bare and stoichiometric. A learned potential (PET-OMat) chose its cut and starting positions, from which r²SCAN relaxed it. A reconstruction may have been missed, and no other thickness was tried."], "structure": {"origin_choice": 2, "cell": {"a": 4.237, "c": 8.345}, "sites": [["La", "2c", 0.25, 0.25, 0.3627], ["Pd", "2a", 0.75, 0.25, 0], ["As", "2c", 0.25, 0.25, 0.8441], ["O", "2b", 0.75, 0.25, 0.5]], "relaxed_in": "r²SCAN", "starting_structure": "a calculated one from the Alexandria database", "slab": {"atoms": 32, "thickness_A": 11.9, "surface_cell": {"a": 4.24, "b": 11.89, "gamma": 90.0}}}, "values": {"surface_energy_J_per_m2": 0.7, "work_function_eV": 3.7, "tensile_surface_stress_averaged_over_directions_N_per_m": 0.8, "outer_atoms_move_out_from_slab_middle_A": {"O": -0.19, "Pd": -0.29}}, "ground_state": {"method": "r²SCAN", "program": "dft", "energy_above_hull_meV_per_atom": 0, "magnetic_order": "none"}, "run_times": {"this_property": ["The learned potential PET-OMat, first guess at the structure, which DFT may not use (8 atoms): 7 s on 4 vCPUs (Intel Xeon).", "The learned potential PET-OMat, screening and relaxations of candidate slabs, 3 runs (at most 112 atoms): from 30 s (1 face) to 4.6 min (13 faces) on 16 vCPUs, summing to 6.0 min.", "r²SCAN relaxation in a fixed cell, 3 runs (cell with vacuum): from 19 s (24 atoms, 45 k-points, 5 steps) to 57 s (32 atoms, 45 k-points, 5 steps) on 16 vCPUs (AMD EPYC), summing to 2.0 min.", "r²SCAN single point, 4 runs: from 17 s (16 atoms, 728 k-points) to 51 s (32 atoms, 91 k-points, cell with vacuum) on 16 vCPUs (AMD EPYC), summing to 1.9 min.", "r²SCAN single point, 2 runs (8 atoms): 43 s (1,456 k-points) and 61 s (1,430 k-points) on 4 vCPUs (Intel Xeon).", "Together these used 2.8 vCPU-hours.", "These runs were for 3 cuts of its faces together."]}}